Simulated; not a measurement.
{"formula": "Y3Pt2AgIn3", "space_group": "P-62m", "property": "electric field gradients and quadrupole couplings", "method": {"name": "r²SCAN", "program": "dft", "known_error": "These runs use's own PAW data, which differ from the ground state's."}, "notes": ["The gradients are for atoms at rest. Vzz is the tensor's principal value of largest size. A coupling is the size of eQVzz/h, for the isotope's tabulated quadrupole moment Q (Stone, IAEA, INDC(NDS)-0833, 2021).", "Spin–orbit coupling is left out, which can move the gradients at and beside Pt and In. In our tests it moved some heavy elements' by next to nothing, and Bi's in Bi₂Se₃ by over half.", "We haven't compared a gradient at Pt with measurement, so the known error doesn't cover it."], "caution": "Some of these results are doubtful; see the notes after them.", "structure": {"cell": {"a": 7.788, "c": 3.772}, "sites": [["Y", "3f", 0.4104, 0, 0], ["Pt", "2d", "1/3", "2/3", 0.5], ["Ag", "1a", 0, 0, 0], ["In", "3g", 0.7324, 0, 0.5]], "relaxed_in": "r²SCAN", "starting_structure": "a calculated one from the Open Quantum Materials Database"}, "values": {"sites": {"Y": {"Vzz_1e21_V_per_m2": 5.46, "asymmetry": 0.09}, "Pt": {"Vzz_1e21_V_per_m2": 41.0, "asymmetry": 0.0, "Vzz_axis": "along c"}, "Ag": {"Vzz_1e21_V_per_m2": 5.53, "asymmetry": 0.0}, "In": {"Vzz_1e21_V_per_m2": -10.1, "asymmetry": 0.38, "isotope": "115In", "quadrupole_coupling_size_MHz": 189, "highest_NQR_line_MHz": 31.2}}}, "ground_state": {"method": "r²SCAN", "program": "dft", "energy_above_hull_meV_per_atom": 0, "magnetic_order": "none"}, "notes_on_the_results": {"notes": ["By Löwdin's projections in the DFT code, Pt's d orbitals hold 9.04 electrons, and dxy + dx²−y² − (dxz + dyz)/2 − dz² is −0.02, with z along the axis of Vzz. These counts move charge from anions to cations, so they compare only between sites with like neighbours, and to about 0.03 electron. A positive imbalance makes Vzz more positive, but uneven p orbitals, which aren't counted, often outweigh it.", "The gradient at Pt is what is left of large parts that cancel.", "At Y, Ag and In, a coarser mesh of k-points may change the gradient by up to a quarter, or by 0.04 × 10²¹ V/m² where it is small."]}, "run_times": {"this_property": ["r²SCAN single point with electric field gradients (9 atoms, 2,662 k-points): 88 s on 4 vCPUs (Intel Xeon).", "r²SCAN single point with electric field gradients on a coarser k-mesh as a check (9 atoms, 1,088 k-points): 64 s on 4 vCPUs (Intel Xeon).", "r²SCAN single point (9 atoms, 637 k-points): 33 s on 4 vCPUs (AMD EPYC).", "Together these used 12 vCPU-minutes."]}}